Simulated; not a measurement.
{"formula": "YbGa2Ge3", "space_group": "Cmc2_1", "property": "relaxed structure and formation energy", "method": {"name": "r²SCAN", "program": "dft", "known_error": "On alloys and other crystals with few anions or none in our tests, it missed measured formation enthalpies by 0.05 eV per atom and volumes by 1.5% on average. Its competing phases and elements may have used any of our builds. Put on one zero, their energies agreed within 0.13 meV per atom in nine of ten, but about one magnetic run in fifty ended in another state."}, "notes": ["A learned potential took the relaxation's first steps, and DFT finished it. No distortion of lower symmetry was looked for, except any that an order of spins or orbitals brings, so the crystal may be unstable against one.", "The hull is built from a list of measured and predicted phases of these elements, in the same method. Most of those were relaxed by a learned potential and then loosely by DFT, which in a few left the potential's cell as it was.", "The states at the Fermi level are averaged over about 0.1 eV.", "A label such as Yb1 counts that element's sites, in the structure's order.", "The formation energy is relative to fcc Yb, α-Ga and diamond Ge.", "Our list of phases has no other structure of this formula, so none was compared.", "r²SCAN binds trivalent Yb too weakly, by about 0.6 eV for each Yb atom beyond its usual error, and divalent YbCl₂ by 0.4, in our tests against measurement. It also puts Yb's filled 4f levels too high, which narrows the gap of a compound of divalent Yb or closes it."], "structure": {"cell": {"a": 4.178, "b": 23.065, "c": 10.66}, "sites": [["Yb", "4a", 0, 0.0181, 0], ["Yb", "4a", 0, 0.301, 0.1845], ["Ga", "4a", 0, 0.1136, 0.4989], ["Ga", "4a", 0, 0.1511, 0.1271], ["Ga", "4a", 0, 0.2505, 0.8713], ["Ga", "4a", 0, 0.4852, 0.7454], ["Ge", "4a", 0, 0.0697, 0.2769], ["Ge", "4a", 0, 0.1406, 0.8938], ["Ge", "4a", 0, 0.222, 0.4787], ["Ge", "4a", 0, 0.294, 0.6587], ["Ge", "4a", 0, 0.4129, 0.3333], ["Ge", "4a", 0, 0.4281, 0.0945]], "relaxed_in": "r²SCAN", "before_relaxation": {"source": "a measured one from the Crystallography Open Database", "space_group": "Cmc2_1", "cell": {"a": 4.17, "b": 23.254, "c": 10.73}, "sites": [["Yb", "4a", 0, 0.0187, 0], ["Yb", "4a", 0, 0.3006, 0.1822], ["Ga", "4a", 0, 0.1144, 0.4979], ["Ga", "4a", 0, 0.1497, 0.1232], ["Ga", "4a", 0, 0.2501, 0.869], ["Ga", "4a", 0, 0.4857, 0.7482], ["Ge", "4a", 0, 0.0709, 0.277], ["Ge", "4a", 0, 0.141, 0.8905], ["Ge", "4a", 0, 0.2226, 0.4765], ["Ge", "4a", 0, 0.2951, 0.657], ["Ge", "4a", 0, 0.4124, 0.3318], ["Ge", "4a", 0, 0.4285, 0.0947]]}}, "values": {"formation_energy_eV_per_atom": -0.359, "energy_above_hull_meV_per_atom": 0, "cohesive_energy_eV_per_atom": 3.58, "band_gap_eV": 0.0, "states_at_fermi_level_per_eV_per_atom": 0.18, "unenhanced_sommerfeld_coefficient_mJ_per_K2_per_mol_of_atoms": 0.43, "density_g_per_cm3": 6.86, "volume_Å3_per_atom": 21.4, "magnetic_order": "none", "formation_energy_with_spin_orbit_eV_per_atom": -0.353, "band_gap_with_spin_orbit_eV": 0.0, "states_at_fermi_level_with_spin_orbit_per_eV_per_atom": null, "dimensions_of_bonding": 3, "is_polar": true, "nearest_neighbours_Å": {"Ga–Ge": 2.46, "Ge–Ge": 2.51, "Yb–Ge": 3.03, "Yb–Ga": 3.04}, "neighbours": {"Yb1": "6 Ga (1 at 3.04, 3 at 3.35 and 2 at 3.51 Å) and 7 Ge at 3.05 to 3.18 Å", "Yb2": "9 Ge at 3.03 to 3.63 Å and 6 Ga at 3.12 to 3.54 Å", "Ga1": "4 Ge (1 at 2.51, 2 at 2.52 and 1 at 2.58 Å) and 3 Yb (1 at 3.04 and 2 at 3.49 Å)", "Ga2": "4 Ge (1 at 2.46, 2 at 2.47 and 1 at 2.50 Å) and 2 Yb at 3.35 and 3.51 Å", "Ga3": "4 Ge (2 at 2.47, 1 at 2.48 and 1 at 2.55 Å) and 3 Yb (2 at 3.12 and 1 at 3.54 Å)", "Ga4": "4 Ge (2 at 2.47, 1 at 2.53 and 1 at 2.57 Å) and 4 Yb (2 at 3.35 and 2 at 3.51 Å)", "Ge1": "4 Ga (1 at 2.46, 2 at 2.47 and 1 at 2.58 Å) and 2 Yb at 3.12 and 3.18 Å", "Ge2": "2 Ga at 2.50 and 2.55 Å, 2 Ge at 2.51 Å and 3 Yb (1 at 3.05 and 2 at 3.34 Å)", "Ge3": "3 Ga (2 at 2.47 and 1 at 2.51 Å), 1 Ge at 2.54 Å and 3 Yb (2 at 3.08 and 1 at 3.63 Å)", "Ge4": "3 Ga (2 at 2.47 and 1 at 2.48 Å), 1 Ge at 2.54 Å and 2 Yb at 3.04 Å", "Ge5": "3 Ge (2 at 2.51 and 1 at 2.57 Å), 1 Ga at 2.53 Å and 3 Yb (1 at 3.03 and 2 at 3.17 Å)", "Ge6": "3 Ga (2 at 2.52 and 1 at 2.57 Å), 1 Ge at 2.57 Å and 3 Yb (1 at 3.08 and 2 at 3.11 Å)"}, "shortest_distances_of_other_pairs_Å": {"Ga–Ga": 3.56}, "lowest_mixture_of_other_formulas": [{"formula": "Ge", "share_of_atoms": 0.389}, {"formula": "YbGaGe", "space_group": "P6_3/mmc", "share_of_atoms": 0.333, "formation_energy_eV_per_atom": -0.668, "structure_is_from": "the Materials Project"}, {"formula": "YbGa4", "space_group": "C2/m", "share_of_atoms": 0.278, "formation_energy_eV_per_atom": -0.426, "structure_is_from": "the Materials Project"}], "energy_above_that_mixture_meV_per_atom": -17}, "measured": ["Measured at an unlisted temperature: a = 4.170 Å, b = 23.254 Å and c = 10.730 Å (Zhuravleva et al., Chemistry - A European Journal 10, 3197, 2004; COD 1537099). The relaxed volume is 1.3% smaller. In the measured cell, the relaxed fractional coordinates put every atom within 0.05 Å of its measured place.", "Measured: volume 21.68 Å³/atom (diffraction)."], "notes_on_the_results": {"notes": ["The values with spin–orbit coupling rest on a further run, with no atom moved. All the others leave it out. The states vary steeply with energy near the Fermi level, so their average can be far from the density at that level itself.", "The relaxed crystal is itself among the listed phases, one from the Materials Project, and the Materials Project or the COD lists a sample in its space group.", "No moments survive from a start with parallel spins."]}, "run_times": {"relaxation_and_ground_state": ["The learned potential PET-MAD, first guess at the structure, which DFT may not use (24 atoms): 13 s on 4 vCPUs (AMD EPYC).", "r²SCAN single point (24 atoms, 24 k-points, spin-polarised): 49 s on 4 vCPUs (AMD EPYC).", "r²SCAN single point, 3 runs (24 atoms): from 34 s (80 k-points, light settings) to 53 s (192 k-points) on 16 vCPUs, summing to 2.0 min.", "r²SCAN relaxation (24 atoms, 80 k-points, 6 steps): 62 s on 16 vCPUs (Intel Xeon).", "r²SCAN single point with band energies (24 atoms, 120 k-points, bands at 118 k-points): 60 s on 16 vCPUs (AMD EPYC).", "r²SCAN single point with density of states (24 atoms, 60 k-points, 480-point k-mesh for the density of states): 33 s on 16 vCPUs (AMD EPYC).", "r²SCAN+SOC single point with density of states (24 atoms, 60 k-points, 480-point k-mesh for the density of states): 4.6 min on 16 vCPUs (AMD EPYC).", "Together these used 2.5 vCPU-hours."]}}